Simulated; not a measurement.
{"formula": "UCl3F", "space_group": "C2/m", "property": "refractive index and optical absorption", "method": {"name": "r²SCAN+rVV10 by independent particles, moved to HSE06's gap, without excitons, local fields, phonons or spin–orbit coupling", "program": "dft", "known_error": "We have no test on magnets, and in our tests on 54 other crystals with direct gaps over 1.2 eV, it missed the refractive index measured below the gap by 3% on average."}, "notes": ["Spin–orbit coupling, which is left out, splits a partly filled f shell, and may change the gap and this spectrum markedly.", "The onsets share the error of HSE06's gap. We have no test on such magnets, and in our tests on four magnetic dioxides of actinides HSE06 missed the measured gap by 0.3 eV on average.", "Coordinates of k are in the reciprocal axes of the conventional cell.", "The remaining notes are on the crystal's structure and ground state.", "A partly filled 5f shell has several states in r²SCAN, and a calculation can end in one that is up to 0.1 eV per atom above the lowest, with another gap and another ranking of the magnetic orders. In our tests against measurement, r²SCAN bound uranium's fluorides and chlorides too strongly, by 0.06 to 0.24 eV per atom, and most at its highest valences.", "The ground state's moments on uranium are the spins alone, without the orbital moments that spin–orbit coupling brings. The real moments on uranium, and their order, may be quite different, or they may vanish.", "r²SCAN puts the filled 5f levels of uranium too high and the empty ones too low, so the real gap may be much wider than r²SCAN's, as it was by 1.5 to 2 eV in our tests of three dioxides.", "With spin–orbit coupling a gap in r²SCAN+rVV10 is usually too narrow, so it needn't be nearer the real one than the gap without.", "r²SCAN+rVV10 can choose the wrong magnetic order, or give one to a crystal that really has none."], "caution": "Some of these results are doubtful; see the notes after them.", "values": {"refractive_index_at_long_wavelengths": 1.87, "electronic_permittivity": 3.52, "refractive_index_at_589_nm": 1.92, "refractive_index_at_589_nm_by_polarisation": {"at 58° from a": 1.86, "at 11° from c": 1.9, "along b": 2.0}, "birefringence_at_long_wavelengths": 0.117, "birefringence_at_589_nm": 0.133, "abbe_number": 23, "onset_of_direct_absorption_at_1_per_μm_eV": 3.16, "onset_above_band_gap_eV": 0.07, "onset_of_direct_absorption_at_10_per_μm_eV": 5.06, "direct_absorption_at_589_nm_per_μm": 0, "efficiency_of_an_ideal_solar_cell_0.5_μm_thick_by_direct_absorption_percent": 2.9}, "structure": {"cell": {"a": 10.646, "b": 8.345, "c": 7.591, "beta": 136.2}, "sites": [["U", "4i", 0.1282, 0, 0.3625], ["Cl", "4i", 0.2039, 0, 0.7777], ["Cl", "8j", 0.047, 0.3101, 0.3116], ["F", "4i", 0.1551, 0, 0.1063]], "relaxed_in": "r²SCAN+rVV10", "starting_structure": "a calculated one from the Alexandria database"}, "ground_state": {"method": "r²SCAN+rVV10", "program": "dft", "energy_above_hull_meV_per_atom": 23, "magnetic_order": "ferromagnetic", "kind_of_order_is_decided_in_this_method": false}, "notes_on_the_results": {"notes": ["Every transition is moved up by 2.25 eV, which makes the least direct gap 3.12 eV, as in HSE06. The band gap in HSE06 is 3.09 eV, and without phonons nothing is absorbed between the two.", "The transition across r²SCAN+rVV10's least direct gap, at the zone-boundary point k = (0.5, 0.5, 0), is forbidden or nearly so: its Kane energy 2|p|²/m is under 0.01 eV. No transition at that point up to 3.0 eV higher has a mean Kane energy of 1 eV.", "The polarisations' onsets lie close together: their spread, from where one reaches 1 per μm to where all do, is 0.06 eV.", "Up to 10 eV, the mean ε₂, smoothed by 0.1 eV, has peaks of 0.83 at 3.4 eV, 0.22 at 4.4 eV and 2.8 at 6.4 eV.", "Sunlight (AM1.5G) offers 1.4 mA/cm² above the band gap of 3.09 eV, of which a film 500 nm thick on a mirror, with no reflection at its front, absorbs 1.1. With only the radiative loss of a perfect absorber with that gap, a film's efficiency would be 2.9%. That is as uncertain as the absorption near the edge.", "The shift exceeds the gap that it corrects, so the strength of the absorption near the edge is uncertain. Where that absorption is strong, the index is uncertain too, even at long wavelengths. In a magnet one shift for all transitions is crude, and those within an ion's own shell, which colour many such crystals, are missing. With uranium, spin–orbit coupling could lower the edge by anything from almost nothing to about 1.2 eV, and no value from this spectrum is corrected for that. If p, d or f levels of uranium form a band edge, spin–orbit coupling mixes them, which can brighten a weak or forbidden transition, though not one that parity forbids. r²SCAN+rVV10 misplaces the f levels of uranium, so the transitions from or to them are unreliable.", "The remaining notes are on the crystal's structure and ground state.", "The crystal's relaxation moved far from the starting structure.", "The crystal's strongest bonds, judged by their lengths, formed layers before its relaxation, and now form a three-dimensional network.", "The magnetic order is undecided, since the lowest states are too close to rank with confidence.", "The gap depends on the order: in r²SCAN+rVV10 and on the same k-points, another state, with opposed spins and no net moment, has a gap that is 0.09 eV wider."]}, "run_times": {"this_property": ["HSE06 single point with band energies, 3 runs (10 atoms, 3×3×3 k-mesh, spin-polarised): from 1.8 min (bands at 1 k-point) to 4.2 min (bands at 8 k-points) on 16 vCPUs (Intel Xeon), summing to 8.9 min.", "PBEsol+U single point, 2 runs (10 atoms, 16 k-points, spin-polarised): 12 to 23 s each on 4 vCPUs (Intel Xeon).", "PBEsol+U search for the lowest filling of the orbitals (10 atoms, 16 k-points, spin-polarised, light settings): 2.2 min on 4 vCPUs (Intel Xeon).", "r²SCAN+rVV10 single point with independent-particle optics, 2 runs (10 atoms, 192 k-points, spin-polarised): 82 s (1 k-point for the optics, 40 empty bands) and 6.8 min (68 empty bands, k·p interpolation between the k-points) on 16 vCPUs (Intel Xeon).", "Together these used 4.7 vCPU-hours."]}}